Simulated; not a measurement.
{"step": "AlCpCl2* → AlCl2* + (Cp)*", "abbreviations": {"Cp": "cyclopentadienyl, C5H5"}, "face": "RuAl(100)", "about": "Part of a network of reactions for the thermal atomic layer deposition of RuAl on itself. The slab was cut from the crystal at rev-vdW-DF2's lattice (a = 2.993 Å), and is 8.8 Å thick, with its lowest 57% of atoms held and Al outermost. In rev-vdW-DF2 it had the lowest surface energy of 8 endings of 5 low-index faces that aren't polar, each in its smallest cell, at chemical potentials midway between those of the film's equilibria with its two neighbouring solids. In rev-vdW-DF2's tests of this slab with Cl, CO and an adatom, a finer k-mesh than the energies' moved an energy of adsorption by up to 0.02 eV (0.9%), a wider cell (where the site was the same) by 0.02 eV (0.9%), and more held layers by 0.02 eV (1.2%), where the percentages are of those energies' mean size.", "method": "Plane-wave PAW DFT in our DFT code. rev-vdW-DF2 made the structures and vibrations, from starts that learned potentials proposed, and r²SCAN+rVV10, optB88-vdW and RPBE are single points on those structures. optB88-vdW is close kin to rev-vdW-DF2, so their agreement shows little, and RPBE has no dispersion, so it binds large fragments too weakly. A star marks what is adsorbed. Each fragment is alone in its cell on a clean face, where a film that grows is crowded and rough. Energies are electronic, with no zero-point energy unless they say so. The slab is Al48Ru36, with its lowest 48 atoms held, in a cell of 1.07 nm² by 25 Å, with a dipole correction. Its k-mesh is 2×2 shifted for structures and 3×3 for energies, which are extrapolated from a Gaussian smearing of 0.2 eV. Each energy had a search for lower electronic states. rev-vdW-DF2's also tested for a magnet, and the other methods have spin only where it found one. Wavenumbers are with the slab held still, so by the reduced mass the stretch of a bond to one of its atoms is too low, by up to about half where that atom is much the lighter. Reactants and products are each at their lowest found, and apart, from runs that aren't among those timed here. Free molecules and solids were relaxed in rev-vdW-DF2 too, in cells and meshes of their own, and each method has one cutoff for them and the slab. Atoms count as bonded within 1.22 times the sum of their covalent radii plus 0.1 Å, and hollows of different stacking aren't told apart.", "search": "The learned potential PET-MAD began 32 scans, and refined the lowest, which it also tried at 24 other places. Another learned potential climbed from 32 copies of the lowest tops. DFT tried 2 of the lowest paths, and a lower one may exist. Moves between sites and conformers are taken to be faster than the step. One calculator jumped between all these structures, which is the likely cause of any warning on its trajectory's energy.", "known_errors": ["Against 15 barriers of small molecules on Ru, Rh, Ir and NiAl, derived from measurements (three are those of functionals that match molecular beams, one of them RPBE), the mean absolute error was 0.41 eV (46% of the mean size) in rev-vdW-DF2, 0.50 (55%) in r²SCAN+rVV10, 0.35 (39%) in optB88-vdW and 0.16 (18%) in RPBE. On average rev-vdW-DF2 put the 7 from the gas 0.56 eV (77%) too low, the 5 splittings on the surface 0.29 eV (31%) too low and the 3 recombinations 0.28 eV (22%) too high. In rev-vdW-DF2, 29 differences between them of over 0.2 eV (0.87 on average) were 58% off, and 86% had the right sign. So rev-vdW-DF2 missed our pass mark (0.2 eV and 25%, with differences under 50% off and 85% right in sign). RPBE met it. Trends between faces are barely tested. No measured case had a halogen, a precursor or a large ligand, or was on Mo or a silicide.", "In all 26 whole reactions that were checked against tabulated enthalpies (of metal halides, carbonyls and RuO₄), all four methods put the way from the gaseous precursor to the film too far uphill, by a mean 1.6 to 1.9 eV a molecule (47% to 57% of the mean size). Their spread doesn't show this error, and how it's shared among the steps is unknown.", "A random 162 steps were searched again on PET-MAD alone, about three times as hard and from another seed. In rev-vdW-DF2 its top was over 0.1 eV lower (about 14% of a typical barrier) in 24, and that much higher in 11. Only 10 of the lower ones were converged saddles that lead to the products, and those were at most 0.5 eV lower.", "As a test of the program alone, VASP made r²SCAN+rVV10 single points on the same structures for 1099 steps of smaller fragments without spin. Its barriers differed from our DFT code's by a mean 0.004 eV (0.6% of their mean size), and by at most 0.03."], "outcome": "The top is a saddle that was converged on DFT's forces, with a negative curvature along its mode. DFT relaxations from its two sides gave the structures before and after it. Those could stop at 0.05 eV/Å, so either may be a shelf and no true minimum. The saddle's mode hardly changes the reacting Al–C distance, so it's mainly another motion, such as a turn, a slide or an approach to the slab.", "top_above_the_reactants_eV": {"rev-vdW-DF2": 0.71, "r²SCAN+rVV10": 0.99, "optB88-vdW": 0.75, "RPBE": 0.91, "range": "0.28 eV, 33% of their mean size (0.28 eV without RPBE)"}, "top_above_the_free_molecule_eV": {"rev-vdW-DF2": -1.74, "r²SCAN+rVV10": -1.43, "optB88-vdW": -1.83, "RPBE": -0.33, "range": "1.50 eV, 113% of their mean size (0.40 eV without RPBE)", "signs": "agree"}, "reaction_energy_eV": {"rev-vdW-DF2": 0.43, "r²SCAN+rVV10": 0.55, "optB88-vdW": 0.46, "RPBE": 0.28, "range": "0.27 eV, 63% of their mean size (0.12 eV without RPBE)", "signs": "agree"}, "rates": {"about": "By transition-state theory, at kT/h over the highest in free energy of the top and the two sides, with no tunnelling, diffusion or count of equivalent paths. Where two fragments meet, a constant is per site, and is to be multiplied by both coverages. The adsorbate's atoms vibrate harmonically on a rigid slab, with imaginary modes and those under 50 cm⁻¹ raised to that, which understates the entropy of what is loosely bound.", "°C": [200, 300, 400], "forward": {"rev-vdW-DF2_zero_point_change_to_the_top_eV": -0.07, "rev-vdW-DF2_prefactor_over_the_top_at_300_°C_per_s": "3.9e+11", "log10_rate_constant_per_s": {"rev-vdW-DF2": [4.8, 6.0, 6.8], "r²SCAN+rVV10": [1.8, 3.5, 4.7], "optB88-vdW": [4.4, 5.7, 6.6], "RPBE": [2.7, 4.3, 5.4], "range": [3.0, 2.5, 2.1], "range_without_RPBE": [3.0, 2.5, 2.1]}}, "backward": {"rev-vdW-DF2_zero_point_change_to_the_top_eV": -0.05, "rev-vdW-DF2_prefactor_over_the_top_at_300_°C_per_s": "3.1e+10", "log10_rate_constant_per_s": {"rev-vdW-DF2": [8.0, 8.4, 8.7], "r²SCAN+rVV10": [6.4, 7.1, 7.6], "optB88-vdW": [8.0, 8.4, 8.7], "RPBE": [4.4, 5.4, 6.2], "range": [3.6, 3.0, 2.5], "range_without_RPBE": [1.6, 1.3, 1.1]}}, "from_the_gas": {"about": "Of an ideal gas that is trapped at every collision, and then either leaves or takes this step, on 15 sites a nm².", "collisions_per_site_and_s_at_10_Pa": [6300.0, 5700.0, 5300.0], "log10_chance_per_collision": {"rev-vdW-DF2": [0.0, 0.0, 0.0], "r²SCAN+rVV10": [0.0, 0.0, 0.0], "optB88-vdW": [0.0, 0.0, 0.0], "RPBE": [-2.5, -3.1, -3.5], "range": [2.5, 3.1, 3.5], "range_without_RPBE": [0.0, 0.0, 0.0]}}}, "in_rev-vdW-DF2": {"apart": {"AlCpCl2*": "Al to 4 Al and 1 Ru; Cl to 1 Al (×2)", "AlCl2*": "Al to 4 Al and 1 Ru; Cl to 1 Al", "(Cp)*": "C to 1 Al"}, "along_the_path": {"before": {"eV_against_the_top_on_the_structures_mesh": -0.56, "parting_Al1–C2_Å": 2.25, "bonded": "Al to 3 Al and 1 Ru; C to 1 Al (×3); Cl to 1 Al (×2)"}, "top": {"eV_against_the_top_on_the_structures_mesh": 0.0, "parting_Al1–C2_Å": 3.03, "bonded": "Al to 4 Al and 1 Ru; C to 1 Al (×3); Cl to 1 Al (×2)"}, "after": {"eV_against_the_top_on_the_structures_mesh": -0.02, "parting_Al1–C2_Å": 3.01, "bonded": "Al to 4 Al and 1 Ru; C to 1 Al (×3); Cl to 1 Al (×2)"}}, "at_the_top": {"bonds_to_the_slab_Å": {"Al1–Ru(s)": [2.46], "Al1–Al(s)": [2.67, 2.7, 2.79, 2.8], "C2–Al(s)": [2.08], "C4–Al(s)": [2.1], "C10–Al(s)": [2.11], "Cl12–Al(s)": [2.62], "Cl13–Al(s)": [2.49]}, "own_bonds_Å": {"C2–C4": 1.57, "C4–C6": 1.48, "C6–C8": 1.38, "C2–C10": 1.57, "C8–C10": 1.47, "Al1–Cl12": 2.27, "Al1–Cl13": 2.28}, "bader_charge_e": -2.02, "bader_charges_e": {"Al1": 1.66, "C2": -0.6, "C4": -0.53, "C6": -0.18, "C8": -0.16, "C10": -0.53, "Cl12": -0.86, "Cl13": -0.87}, "work_function_eV": {"clean": 3.36, "with_it": 3.98}, "d_band_centre_of_the_bonded_atoms_when_clean_eV": -1.24, "largest_move_of_a_slab_atom_Å": 0.4, "wavenumbers_cm-1": "26 77 93 98 109 141 148 177 194 225 236 306 326 355 384 521 551 640 729 753 780 797 864 887 935 971 989 1012 1070 1114 1194 1218 1313 1463 2875 2946 2956 3060 3082", "structure_Å": "Al1 0.00 0.00 1.60; C2 -2.94 -0.53 2.12; H3 -2.35 -0.40 3.05; C4 -4.13 0.49 2.11; H5 -3.99 1.36 2.77; C6 -5.32 -0.33 2.44; H7 -6.29 0.09 2.72; C8 -5.02 -1.67 2.46; H9 -5.75 -2.45 2.72; C10 -3.62 -1.94 2.12; H11 -3.12 -2.68 2.77; Cl12 1.81 0.86 2.66; Cl13 0.19 -2.05 2.57; Ru(s) 0.06 0.05 -0.86; Al(s) 2.30 0.55 0.11; Al(s) -2.22 -0.38 0.17; Al(s) 0.48 -2.20 0.10; Al(s) -0.42 2.28 0.03; Al(s) -4.48 1.25 0.18; Al(s) -3.65 -2.77 0.18"}}, "notes": ["No barrier was sought between the gas and its adsorbed state."], "doubts": ["Some of these results are doubtful; see the notes after them."], "notes_on_the_results": {"doubts": ["On a rigid slab the saddle has no imaginary mode, so its lowest one is left out of the rates."]}, "run_times": ["a search for a fragment's poses with the learned potential PET-MAD (97 atoms): 1,032 s on 16 vCPUs (AMD EPYC).", "a search for a step's saddles with the learned potential PET-MAD (97 atoms): 1,190 s on 16 vCPUs (AMD EPYC).", "rev-vdW-DF2 search for a saddle and its ends in our DFT code, with the learned potential PET-MAD choosing the steps, 2 runs (97 atoms): 495 to 884 s each on 16 vCPUs (AMD EPYC).", "rev-vdW-DF2 relaxation of a slab in our DFT code (84 atoms): 28 s on 16 vCPUs (AMD EPYC).", "rev-vdW-DF2 single point on a slab in our DFT code, with a search for lower electronic states, 3 runs (84 to 97 atoms): 19 to 335 s each on 16 vCPUs (AMD EPYC).", "r²SCAN+rVV10 single point on a slab in our DFT code, with a search for lower electronic states, 2 runs (84 to 97 atoms): 89 to 166 s each on 16 vCPUs (AMD EPYC).", "optB88-vdW single point on a slab in our DFT code, with a search for lower electronic states, 2 runs (84 to 97 atoms): 42 to 53 s each on 16 vCPUs (AMD EPYC).", "RPBE single point on a slab in our DFT code, with a search for lower electronic states, 2 runs (84 to 97 atoms): 21 to 43 s each on 16 vCPUs (AMD EPYC).", "searches for saddles and their ends with a learned potential, and not DFT (97 atoms): 22 s on one shared H100.", "rev-vdW-DF2 force constants of an adsorbate by finite differences in our DFT code, 3 runs (97 atoms): 434 to 495 s each on 16 vCPUs (AMD EPYC)."]}